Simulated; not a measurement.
{"formula": "NaBa2PuO6", "space_group": "Fm-3m", "property": "refractive index and optical absorption", "method": {"name": "r²SCAN by independent particles, moved to HSE06's gap, without excitons, local fields, phonons or spin–orbit coupling", "program": "dft", "known_error": "We have no test on magnets, and in our tests on 54 other crystals with direct gaps over 1.2 eV, it missed the refractive index measured below the gap by 3% on average."}, "notes": ["In a magnet one shift for all transitions is crude, and those within an ion's own shell, which colour many such crystals, are missing. With Pu, spin–orbit coupling could lower the edge by anything from almost nothing to about 1.2 eV, and no value from this spectrum is corrected for that. If p, d or f levels of Pu form a band edge, spin–orbit coupling mixes them, which can brighten a weak or forbidden transition, though not one that parity forbids. r²SCAN misplaces the f levels of Pu, so the transitions from or to them are unreliable.", "Spin–orbit coupling, which is left out, splits a partly filled f shell, and may change the gap and this spectrum markedly.", "The onsets share the error of HSE06's gap. We have no test on such magnets, and in our tests on four magnetic dioxides of actinides HSE06 missed the measured gap by 0.3 eV on average.", "The remaining notes are on the crystal's structure and ground state.", "A partly filled 5f shell has several states in r²SCAN, and a calculation can end in one that is up to 0.1 eV per atom above the lowest, with another gap and another ranking of the magnetic orders.", "r²SCAN puts the filled 5f levels of plutonium too high and the empty ones too low, so the real gap may be much wider than r²SCAN's, as it was by 1.5 to 2 eV in our tests of three dioxides.", "With spin–orbit coupling a gap in r²SCAN is usually too narrow, so it needn't be nearer the real one than the gap without.", "r²SCAN can choose the wrong magnetic order, or give one to a crystal that really has none."], "caution": "Some of these results are doubtful; see the notes after them.", "structure": {"cell": {"a": 8.522}, "sites": [["Na", "4a", 0, 0, 0], ["Ba", "8c", 0.25, 0.25, 0.25], ["Pu", "4b", 0.5, 0.5, 0.5], ["O", "24e", 0.2664, 0, 0]], "relaxed_in": "r²SCAN", "starting_structure": "a guess, made by putting other elements into another crystal's structure, and relaxing or resizing it with learned potentials"}, "values": {"refractive_index_at_long_wavelengths": 2.06, "electronic_permittivity": 4.24, "refractive_index_at_589_nm": 2.13, "abbe_number": 18, "onset_of_direct_absorption_at_1_per_μm_eV": 3.52, "onset_above_band_gap_eV": 0.04, "onset_of_direct_absorption_at_10_per_μm_eV": 3.61, "direct_absorption_at_589_nm_per_μm": 0, "efficiency_of_an_ideal_solar_cell_0.5_μm_thick_by_direct_absorption_percent": 1.2}, "ground_state": {"method": "r²SCAN", "program": "dft", "energy_above_hull_meV_per_atom": 12, "magnetic_order": "antiferromagnetic"}, "notes_on_the_results": {"notes": ["Every transition is moved up by 1.26 eV, which makes the least direct gap 3.50 eV, as in HSE06. That is also its band gap, to within 0.02 eV.", "The transition across r²SCAN's least direct gap is forbidden or nearly so: its Kane energy 2|p|²/m is under 0.01 eV. The first transition at that point whose mean Kane energy is 1 eV or more lies 2.71 eV higher.", "The polarisations' onsets lie close together: their spread, from where one reaches 1 per μm to where all do, is 0.04 eV.", "Up to 10 eV, the mean ε₂, smoothed by 0.1 eV, has peaks of 3.8 at 4.2 eV, 7.0 at 6.4 eV, 5.7 at 7.6 eV and 4.8 at 8.4 eV.", "The order of its spins splits polarisations that the given structure makes alike, so the spread of the onsets is unsure, and the birefringence may owe something to that order.", "The remaining notes are on the crystal's structure and ground state.", "The crystal lies 12 meV per atom above another structure of this formula, one from Alexandria in space group P2_1/c.", "The ground state's moments on plutonium are the spins alone, without the orbital moments that spin–orbit coupling brings. The real moments on plutonium, and their order, may be quite different, or they may vanish."]}, "run_times": {"this_property": ["HSE06 single point with band energies, 2 runs (20 atoms, 32 k-points, bands at 1 k-point, spin-polarised): 2.1 to 3.6 min each on 16 vCPUs.", "PBEsol+U single point, 2 runs (20 atoms, 8 k-points, spin-polarised): 20 to 21 s each on 4 vCPUs (Intel Xeon).", "PBEsol+U search for the lowest filling of the orbitals (20 atoms, 8 k-points, spin-polarised, light settings): 21 s on 4 vCPUs (Intel Xeon).", "r²SCAN single point with independent-particle optics (20 atoms, 108 k-points, 109 empty bands, k·p interpolation between the k-points, spin-polarised): 34 min on 4 vCPUs (Intel Xeon).", "r²SCAN single point with independent-particle optics (20 atoms, 108 k-points, 1 k-point for the optics, 74 empty bands, spin-polarised): 19 s on 16 vCPUs (AMD EPYC).", "Together these used 4.0 vCPU-hours."]}}